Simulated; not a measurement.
{"formula": "Cs2AgSbBr6", "space_group": "Fm-3m", "property": "refractive index and optical absorption", "method": {"name": "r²SCAN+rVV10 by independent particles, moved to HSE06's gap, without excitons, local fields, phonons or spin–orbit coupling", "program": "dft", "known_error": "In our tests on 54 crystals with direct gaps over 1.2 eV, it missed the refractive index measured below the gap by 3% on average, while Abbe numbers were about a quarter too high, and absorption near the edge was often only half the measured."}, "notes": ["The onsets share the error of HSE06's gap. In our tests on 80 compounds of Cu or Ag, HSE06 missed the measured gap by 0.35 eV on average, and was usually too narrow.", "Coordinates of k are in the reciprocal axes of the conventional cell.", "The remaining notes are on the crystal's structure and ground state.", "r²SCAN+rVV10 puts Cu's and Ag's filled d levels too high, so such a compound's gap is typically 1 to 2 eV too narrow, and can close."], "caution": "Some of these results are doubtful; see the notes after them.", "structure": {"cell": {"a": 11.132}, "sites": [["Cs", "8c", 0.25, 0.25, 0.25], ["Ag", "4a", 0, 0, 0], ["Sb", "4b", 0.5, 0.5, 0.5], ["Br", "24e", 0.2496, 0, 0]], "relaxed_in": "r²SCAN+rVV10", "starting_structure": "a calculated one from the Materials Project"}, "values": {"refractive_index_at_long_wavelengths": 2.27, "electronic_permittivity": 5.15, "refractive_index_at_589_nm": 2.59, "abbe_number": null, "onset_of_direct_absorption_at_1_per_μm_eV": 2.67, "onset_above_band_gap_eV": 1.18, "onset_of_direct_absorption_at_10_per_μm_eV": 2.67, "direct_absorption_at_589_nm_per_μm": 0, "efficiency_of_an_ideal_solar_cell_0.5_μm_thick_by_direct_absorption_percent": 4.5}, "ground_state": {"method": "r²SCAN+rVV10", "program": "dft", "energy_above_hull_meV_per_atom": 0, "magnetic_order": "none"}, "notes_on_the_results": {"notes": ["Every transition is moved up by 0.47 eV, which makes the least direct gap 2.67 eV, as in HSE06. The band gap in HSE06 is 1.48 eV, and without phonons nothing is absorbed between the two.", "The transition across r²SCAN+rVV10's least direct gap, at a point near k = (0.75, 0.5, 0.25), is allowed: its Kane energy 2|p|²/m is 2.56 eV, as a mean over polarisations.", "Up to 10 eV, the mean ε₂, smoothed by 0.1 eV, has peaks of 6.9 at 2.8 eV, 7.6 at 3.8 eV and 4.3 at 8.2 eV.", "The index rises by 0.6278 from 656 to 486 nm, for an Abbe number of 2.5, which doesn't count, since the crystal absorbs at or near those wavelengths.", "Sunlight (AM1.5G) offers 29.5 mA/cm² above the band gap of 1.48 eV, of which a film 500 nm thick on a mirror, with no reflection at its front, absorbs 4.3 by direct transitions. With only the radiative loss of a perfect absorber with that gap, a film's efficiency would be 4.5%. With so indirect a gap a real film also absorbs with a phonon's help, as silicon does, and could be far more efficient.", "Spin–orbit coupling, which is left out, narrows the least direct gap by 0.06 eV, and may move the onsets by as much."]}, "run_times": {"this_property": ["HSE06 single point with band energies (10 atoms, 4×4×4 k-mesh, bands at 1 k-point): 29 s on 16 vCPUs (Intel Xeon).", "r²SCAN+rVV10 single point with independent-particle optics (10 atoms, 4×4×4 k-mesh, 107 bands, k·p interpolation between the k-points): 42 s on 4 vCPUs (Intel Xeon).", "r²SCAN+rVV10 single point with independent-particle optics (10 atoms, 4×4×4 k-mesh, 1 k-point for the optics, 21 empty bands): 31 s on 4 vCPUs (Intel Xeon).", "Together these used 13 vCPU-minutes."]}}